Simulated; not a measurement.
{"formula": "CoP3", "space_group": "Im-3", "property": "relaxed structure and ground state", "method": {"name": "RPBE", "program": "dft", "in_general": "The crystal is relaxed with density functional theory in a plane-wave PAW code, using RPBE, a GGA functional, with spin. DFT starts from a learned potential's guess (PET-MAD or PET-OMat) where that lies near the starting structure, and from the starting structure too where the guess goes far. A few collinear magnetic orders are tried wherever a moment survives, and the relaxation keeps the starting symmetry unless such an order lowers it. All this is at 0 K, for perfectly ordered crystals, without zero-point energy, spin–orbit coupling, a Hubbard U or long-range dispersion forces."}, "values": {"volume_Å3_per_atom": 14.66, "density_g_per_cm3": 4.3, "formation_energy_eV_per_atom": -0.458, "band_gap_eV": 0.0, "magnetic_order": "none"}, "structure": {"cell": {"a": 7.77}, "sites": [["Co", "8c", 0.25, 0.25, 0.25], ["P", "24g", 0, 0.1459, 0.3484]], "relaxed_in": "RPBE", "starting_structure": "a measured one from the Crystallography Open Database", "before_relaxation": {"space_group": "Im-3", "cell": {"a": 7.711}, "sites": [["Co", "8c", 0.25, 0.25, 0.25], ["P", "24g", 0, 0.1451, 0.349]]}}, "measured": ["Measured at an unlisted temperature: a = 7.711 Å (Jeitschko et al., Zeitschrift für anorganische und allgemeine Chemie 626, 1112, 2000; COD 1526482). The relaxed volume is 2.3% larger. In the measured cell, the relaxed fractional coordinates put every atom within 0.01 Å of its measured place."], "notes_on_the_results": {"notes": ["Relaxed CoP₃: space group Im-3, 16 atoms in the primitive cell, 14.66 Å³ per atom, 4.30 g/cm³", "Neighbours: Co has 6 P at 2.24 Å [CoP₆ octahedron, angles 84 to 96°]. P has 2 Co at 2.24 Å and 2 P at 2.27 and 2.36 Å. The shortest Co–Co distance is 3.88 Å.", "Formation energy: −0.458 eV per atom, from ferromagnetic hcp Co (space group P6_3/mmc) and black P (space group Cmce; measured enthalpies start from red P or else from white P, which lies higher).", "Magnetism: no moments. No lower state came from starting with parallel spins.", "Band gap (RPBE): none, as the valence and conduction bands overlap, by at least 0.12 eV. The density of states at the Fermi level, averaged over about 0.1 eV, is 0.04 per eV per atom."]}, "run_times": {"this_calculation": ["RPBE single point, 5 runs (16 atoms): from 3 s (6×6×6 k-mesh, light settings) to 12 s (6×6×6 k-mesh, spin-polarised, light settings) on 4 vCPUs (AMD EPYC), summing to 34 s.", "RPBE relaxation (16 atoms, 6×6×6 k-mesh, 5 steps): 16 s on 4 vCPUs (AMD EPYC).", "RPBE single point with band energies, 2 runs (16 atoms, 6×6×6 k-mesh): 5 s (bands at 12 k-points) and 10 s (bands at 57 k-points) on 4 vCPUs (AMD EPYC).", "RPBE single point with band energies (16 atoms, 6×6×6 k-mesh, bands at 191 k-points): 7 s on 16 vCPUs (AMD EPYC).", "Together these used 6.2 vCPU-minutes."]}}